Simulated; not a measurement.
{"formula": "BaPd2In4", "space_group": "Pnma", "property": "Bader charges", "method": {"name": "r²SCAN, with Bader's analysis of the density", "program": "our DFT code", "known_error": "In our tests on over 100 crystals, our DFT code's and VASP's mean charges of an element differed by 0.01 e in the median, and by about 0.3 e at most, in perchlorates, where our DFT code's match a calculation with all the electrons."}, "notes": ["Sites are numbered by element in the order of the structure's list, and are given only where an element's atoms differ by 0.05 e or more.", "A Bader charge is not an oxidation state: in a salt it's usually smaller, and in an alloy it also counts how the atoms share the space.", "Our own script averages the atoms' charges, and gives any maximum of the density on a bond between two like atoms of a non-metal or metalloid to those atoms.", "Electrons between the atoms, as in an electride, count as an atom's unless the density has a maximum there."], "structure": {"cell": {"a": 18.951, "b": 4.557, "c": 7.958}, "sites": [["Ba", "4c", 0.1178, 0.25, 0.0223], ["Pd", "4c", 0.2359, 0.25, 0.5464], ["Pd", "4c", 0.4616, 0.25, 0.8493], ["In", "4c", 0.095, 0.25, 0.5016], ["In", "4c", 0.2975, 0.25, 0.2334], ["In", "4c", 0.3111, 0.25, 0.8457], ["In", "4c", 0.4612, 0.25, 0.2268]], "relaxed_in": "r²SCAN", "starting_structure": "a calculated one from the Alexandria database"}, "values": {"mean_charges_e": {"Ba": 1.26, "Pd": -0.91, "In": 0.14}, "charges_of_unlike_sites_e": {"Pd1": -0.96, "Pd2": -0.87, "In1": 0.32, "In2": 0.11, "In3": 0.2, "In4": -0.07}, "mean_basin_volumes_Å3": {"Ba": 28.7, "Pd": 24.1, "In": 23.7}}, "ground_state": {"method": "r²SCAN", "program": "our DFT code", "energy_above_hull_meV_per_atom": 2, "magnetic_order": "none"}, "run_times": {"this_property": ["Our DFT code, r²SCAN single point with Bader charges (28 atoms, 140 k-points): 65 s on 16 vCPUs (Intel Xeon)."]}}